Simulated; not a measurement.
{"material": "amorphous Hf₈₀Si₂₀ oxide", "family": "amorphous high-κ oxides", "design": {"base": "Hf", "second": "Si", "second_percent": 20, "third": null, "third_percent": 0, "fourth": null, "fourth_percent": 0, "nitrogen": 0}, "nominal_atomic_percent": {"Hf": 26.67, "O": 66.67, "Si": 6.67}, "method": "One cell of this glass, which learned potentials quenched from the melt and DFT then relaxed. One cell's values scatter about the glass's. Springs kept the hot anions from pairing. So fast a quench leaves more disorder than a real glass has, and the composition may really crystallise or unmix. VASP then calculated the cells in r²SCAN+rVV10 at one k-point, without spin. A cell counts as relaxed if no force is over 0.15 eV/Å. A learned potential proposes how the ions follow a strain or a field, and directions in which it slides are pinned. That can leave one cell's modulus a fifth too high. The moduli are Voigt's averages, an upper bound. Neighbours are counted within 1.32 times the cation's usual distance to its three nearest anions, and their means are over the cations. The mean bond length averages each kind of bond's median. The formation energy is from the elements' crystals and molecules, whose runs had their own cutoff and k-meshes, with no correction. The electrons' responses are plain r²SCAN's. The spectrum is of independent electrons on a finer mesh, with the empty bands raised by HSE06's shift. Tauc's line is fitted where α is 30,000 to 200,000 per cm, and no gap is given where it ends well below the cells' lowest transitions. The index is at 633 nm, from ε∞ in a finite field, with that spectrum's dispersion.", "check_against_measurements": {"summary": "Against measurements on dense films and bulk glasses of oxides and oxynitrides, this method's mean error, and its root-mean-square error in a change, were: density 1% low and 5% (45 cases); Young's modulus 18% low and 21% (29 cases); index 1% high and 3% (34 cases); dielectric constant κ 3% low and 37% (76 cases); Tauc gap 13% low and 23% (31 cases, and 1 with no value). Over amorphous materials of all sorts, they were 1% high and 2% for 50 bond lengths, and 1% high and 13% for 53 coordination numbers. No formation energy or thermal conductivity was compared.", "properties": {"density": {"bar": "met", "least_change_taken_as_resolved": "12%"}, "Young's modulus": {"bar": "missed, with an error in a change of 21% (23% among films), against a bar of 11% and 64% for predicting no change", "least_change_taken_as_resolved": "26%"}, "refractive index": {"bar": "missed, with an error in a change of 4.1% among films, against a bar of 3.5% and 19% for predicting no change", "least_change_taken_as_resolved": "7%"}, "dielectric constant κ": {"bar": "missed, with an error in a change of 37% (45% among films), against a bar of 15% and 90% for predicting no change", "least_change_taken_as_resolved": "57%"}, "Tauc gap": {"bar": "missed, with an error in a change of 23%, against a bar of 9% and 39% for predicting no change", "least_change_taken_as_resolved": "26%"}, "mean bond length": {"bar": "missed, with an error in a change of 2.7% among films, against a bar of 2% and 22% for predicting no change", "least_change_taken_as_resolved": "4%"}, "mean coordination number": {"bar": "missed, with an error in a change of 13% (15% among films), against a bar of 10% and 69% for predicting no change", "least_change_taken_as_resolved": "17%"}}}, "atoms_in_the_cell": {"Hf": 27, "O": 68, "Si": 7}, "density_g_per_cm3": 7.931, "youngs_modulus_gpa": 130.116, "mean_coordination": 5.647, "mean_bond_length_angstrom": 2.025, "formation_energy_ev_per_atom": -3.566, "static_dielectric_constant": 14.841, "refractive_index": 1.972, "tauc_gap_ev": 5.795, "bulk_modulus_gpa": 121.319, "shear_modulus_gpa": 49.24, "electronic_dielectric_constant": 3.787, "hse06_gap_between_levels_at_gamma_ev": 5.581, "failures": [], "structure_from_the_learned_potential": {"cubic_cell_side_angstrom": 10.873, "positions_angstrom": {"Hf": [[0.201, 10.392, 2.836], [9.583, 6.203, 7.436], [7.85, 0.825, 9.903], [2.586, 1.014, 8.206], [6.283, 4.094, 1.27], [9.856, 8.513, 0.289], [4.167, 5.769, 9.434], [5.549, 2.343, 4.318], [0.946, 10.22, 5.946], [5.26, 8.9, 8.657], [8.916, 9.449, 8.035], [7.665, 0.192, 2.246], [10.158, 2.282, 4.352], [2.505, 4.165, 0.987], [4.139, 5.375, 4.206], [1.084, 6.876, 4.309], [7.68, 6.586, 10.106], [2.024, 9.449, 0.38], [1.498, 4.545, 8.429], [6.54, 4.863, 6.948], [10.662, 1.909, 0.459], [1.664, 8.237, 8.301], [10.281, 2.238, 7.976], [4.187, 10.107, 5.874], [7.412, 1.248, 6.526], [9.82, 5.039, 1.767], [7.02, 7.618, 2.413]], "O": [[5.546, 4.219, 8.643], [5.681, 4.109, 3.212], [9.531, 6.371, 0.354], [4.291, 10.506, 7.937], [3.986, 2.142, 9.156], [3.477, 7.678, 8.958], [2.665, 0.547, 6.117], [2.143, 10.217, 9.292], [4.199, 9.438, 4.016], [6.656, 6.017, 0.923], [3.804, 3.343, 4.973], [0.497, 8.765, 1.63], [7.239, 8.364, 4.278], [8.442, 6.286, 3.199], [8.215, 5.294, 5.874], [5.148, 7.036, 2.962], [2.117, 0.197, 3.025], [8.048, 5.352, 8.47], [8.231, 3.897, 1.386], [6.32, 2.688, 10.63], [9.348, 10.117, 9.997], [7.794, 8.211, 0.569], [9.594, 4.205, 3.853], [3.268, 5.188, 7.858], [8.173, 7.798, 6.803], [7.437, 1.477, 3.778], [3.178, 8.374, 1.714], [3.072, 7.183, 4.147], [8.802, 0.684, 7.986], [5.698, 8.719, 6.51], [0.355, 6.145, 2.738], [5.941, 6.896, 9.062], [0.803, 8.239, 10.146], [0.352, 3.806, 1.005], [2.138, 5.167, 5.252], [0.592, 0.733, 7.466], [0.717, 6.463, 7.94], [4.949, 9.029, 10.618], [2.044, 3.05, 7.047], [9.098, 9.728, 2.304], [10.416, 1.552, 2.519], [0.771, 0.167, 0.697], [10.792, 9.053, 7.278], [9.36, 2.301, 9.757], [7.906, 10.14, 6.146], [6.556, 1.743, 8.369], [2.975, 4.931, 2.635], [7.028, 9.834, 8.868], [6.528, 3.111, 6.025], [6.061, 9.548, 2.185], [1.12, 2.794, 4.652], [10.43, 4.275, 7.664], [0.727, 8.882, 4.315], [4.551, 1.443, 2.89], [10.246, 6.396, 5.362], [6.415, 0.287, 0.48], [4.436, 4.543, 0.262], [1.056, 2.547, 9.37], [2.184, 5.299, 10.189], [10.505, 0.28, 4.718], [5.352, 5.786, 5.773], [3.775, 10.831, 0.998], [2.465, 8.881, 6.513], [9.177, 7.651, 9.086], [5.577, 0.72, 5.616], [8.687, 1.16, 0.864], [2.544, 2.221, 1.314], [9.144, 2.3, 6.134]], "Si": [[3.905, 8.147, 3.116], [3.187, 1.015, 2.156], [5.255, 10.097, 0.854], [5.488, 2.687, 9.226], [9.06, 5.578, 4.538], [2.255, 3.542, 5.509], [7.197, 8.684, 5.821]]}}, "structure_relaxed_by_dft": {"cubic_cell_side_angstrom": 10.852, "positions_angstrom": {"Hf": [[0.194, 10.364, 2.824], [9.576, 6.188, 7.421], [7.838, 0.808, 9.896], [2.579, 1.015, 8.186], [6.259, 4.093, 1.281], [9.843, 8.491, 0.29], [4.154, 5.765, 9.428], [5.551, 2.357, 4.328], [0.944, 10.218, 5.918], [5.251, 8.871, 8.622], [8.897, 9.431, 8.015], [7.641, 0.188, 2.254], [10.088, 2.267, 4.336], [2.49, 4.16, 0.988], [4.139, 5.372, 4.204], [1.085, 6.87, 4.317], [7.665, 6.577, 10.069], [2.023, 9.426, 0.372], [1.501, 4.54, 8.404], [6.523, 4.877, 6.962], [10.635, 1.903, 0.464], [1.656, 8.235, 8.274], [10.251, 2.232, 7.964], [4.181, 10.094, 5.858], [7.388, 1.251, 6.534], [9.808, 5.028, 1.769], [7.017, 7.598, 2.384]], "O": [[5.535, 4.207, 8.647], [5.69, 4.116, 3.227], [9.506, 6.37, 0.364], [4.276, 10.484, 7.921], [3.965, 2.138, 9.161], [3.462, 7.674, 8.955], [2.661, 0.558, 6.087], [2.127, 10.192, 9.261], [4.195, 9.428, 3.999], [6.634, 6.01, 0.9], [3.787, 3.321, 4.948], [0.521, 8.737, 1.627], [7.236, 8.367, 4.25], [8.424, 6.282, 3.189], [8.183, 5.284, 5.861], [5.15, 7.011, 2.961], [2.117, 0.188, 3.01], [8.046, 5.326, 8.461], [8.214, 3.895, 1.394], [6.294, 2.678, 10.642], [9.33, 10.097, 9.974], [7.772, 8.206, 0.542], [9.575, 4.202, 3.842], [3.275, 5.181, 7.839], [8.153, 7.775, 6.79], [7.466, 1.501, 3.785], [3.2, 8.357, 1.697], [3.069, 7.172, 4.139], [8.785, 0.68, 7.972], [5.684, 8.7, 6.484], [0.358, 6.137, 2.743], [5.937, 6.867, 8.985], [0.793, 8.223, 10.116], [0.353, 3.801, 0.998], [2.126, 5.154, 5.25], [0.593, 0.738, 7.443], [0.724, 6.454, 7.912], [4.958, 8.985, 10.586], [2.055, 3.036, 7.035], [9.079, 9.696, 2.284], [10.409, 1.549, 2.509], [0.753, 0.156, 0.684], [10.773, 9.048, 7.255], [9.332, 2.298, 9.747], [7.887, 10.12, 6.144], [6.533, 1.725, 8.38], [2.973, 4.923, 2.635], [7.01, 9.811, 8.85], [6.498, 3.111, 6.049], [6.049, 9.513, 2.18], [1.078, 2.781, 4.656], [10.412, 4.265, 7.646], [0.72, 8.871, 4.298], [4.581, 1.426, 2.883], [10.224, 6.388, 5.356], [6.406, 0.276, 0.483], [4.426, 4.542, 0.277], [1.055, 2.538, 9.353], [2.173, 5.29, 10.164], [10.457, 0.275, 4.704], [5.334, 5.789, 5.774], [3.773, 10.805, 0.981], [2.464, 8.87, 6.482], [9.166, 7.632, 9.061], [5.572, 0.721, 5.602], [8.665, 1.148, 0.878], [2.558, 2.22, 1.323], [9.118, 2.303, 6.136]], "Si": [[3.912, 8.129, 3.108], [3.204, 1.005, 2.155], [5.247, 10.058, 0.845], [5.47, 2.678, 9.234], [9.036, 5.572, 4.531], [2.238, 3.522, 5.489], [7.187, 8.664, 5.797]]}}, "run_times": ["melt and quench on the learned potential PET-MAD-S 1.6, 4 runs (99 to 102 atoms): 4,720 to 8,307 s each on 4 vCPUs (AMD EPYC, Intel Xeon).", "r²SCAN+rVV10 relaxation in VASP, 6 runs (99 to 102 atoms): 295 to 596 s each on 16 vCPUs (AMD EPYC).", "r²SCAN response to a field in VASP, 4 runs (99 to 102 atoms): 1,277 to 1,875 s each on 16 vCPUs (AMD EPYC).", "r²SCAN+rVV10 force constants in VASP, 4 runs (99 to 102 atoms): 483 to 808 s each on 16 vCPUs (AMD EPYC, Intel Xeon).", "r²SCAN+rVV10 elastic constants in VASP, 5 runs (99 to 102 atoms): 859 to 2,600 s each on 16 vCPUs (AMD EPYC, Intel Xeon).", "HSE06 levels in VASP, 4 runs (99 to 102 atoms): 155 to 281 s each on 16 vCPUs (AMD EPYC, Intel Xeon).", "r²SCAN optical spectrum in VASP, 4 runs (99 to 102 atoms): 449 to 771 s each on 16 vCPUs (AMD EPYC, Intel Xeon).", "melt and quench on the learned potential PET-MAD-S 1.6 (with VASP's single points, to correct its pressure), 2 runs (102 atoms): 6,279 to 7,161 s each on 4 vCPUs (AMD EPYC).", "r²SCAN+rVV10 elastic constants in VASP, with no result: 1,302 s on 16 vCPUs (AMD EPYC)."]}